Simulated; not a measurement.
{"formula": "Ta3C2", "space_group": "P-3m1", "property": "relaxed structure and formation energy", "method": {"name": "r²SCAN", "program": "dft", "known_error": "On alloys and other crystals with few anions or none in our tests, it missed measured formation enthalpies by 0.05 eV per atom and volumes by 1.5% on average. Its competing phases and elements may have used one too. Put on one zero, their energies agreed within 0.13 meV per atom in nine of ten, but about one magnetic run in fifty ended in another state."}, "notes": ["A learned potential took the relaxation's first steps, and DFT finished it. No distortion of lower symmetry was looked for, except any that an order of spins or orbitals brings, so the crystal may be unstable against one.", "The values with spin–orbit coupling rest on a further run, with no atom moved. All the others leave it out.", "The hull is built from a list of measured and predicted phases of these elements, in the same method. Most of those were relaxed by a learned potential and then loosely by DFT, which in a few left the potential's cell as it was.", "In our tests the cohesive energies of 22 transition metals missed by 0.4 eV per atom on average, and a compound carries its elements' errors in proportion.", "The states at the Fermi level are averaged over about 0.1 eV.", "A label such as Ta1 counts that element's sites, in the structure's order.", "The formation energy is relative to bcc Ta and graphite.", "The relaxed crystal is itself among the listed phases, one from the Materials Project."], "caution": "Some of these results are doubtful; see the notes after them.", "values": {"formation_energy_eV_per_atom": -0.687, "energy_above_hull_meV_per_atom": 24, "cohesive_energy_eV_per_atom": 8.51, "band_gap_eV": 0.0, "states_at_fermi_level_per_eV_per_atom": 0.27, "unenhanced_sommerfeld_coefficient_mJ_per_K2_per_mol_of_atoms": 0.63, "density_g_per_cm3": 14.75, "volume_Å3_per_atom": 12.76, "magnetic_order": "none", "formation_energy_with_spin_orbit_eV_per_atom": -0.691, "band_gap_with_spin_orbit_eV": 0.0, "states_at_fermi_level_with_spin_orbit_per_eV_per_atom": 0.24, "dimensions_of_bonding": 3, "is_polar": false, "nearest_neighbours_Å": {"Ta–C": 2.17}, "neighbours": {"Ta1, Ta4 and Ta5": "3 C at 2.17 Å and 12 Ta at 3.06 to 3.13 Å", "Ta2 and Ta6": "6 C at 2.22 to 2.24 Å and 12 Ta at 3.07 to 3.22 Å [TaC₆ octahedron]", "Ta3": "3 C at 2.20 Å and 12 Ta (3 at 3.06, 3 at 3.09 and 6 at 3.13 Å)", "C1, C3 and C4": "6 Ta at 2.17 to 2.22 Å", "C2": "6 Ta at 2.24 Å"}, "lowest_mixture_of_other_formulas": [{"formula": "Ta4C3", "space_group": "R-3m", "share_of_atoms": 0.7, "formation_energy_eV_per_atom": -0.715, "structure_is_from": "our own calculations"}, {"formula": "Ta2C", "space_group": "P-3m1", "share_of_atoms": 0.3, "formation_energy_eV_per_atom": -0.698, "structure_is_from": "the Materials Project"}], "energy_above_that_mixture_meV_per_atom": 24}, "structure": {"cell": {"a": 3.126, "c": 30.157}, "sites": [["Ta", "2c", 0, 0, 0.1235], ["Ta", "2c", 0, 0, 0.2882], ["Ta", "2d", "1/3", "2/3", 0.0417], ["Ta", "2d", "1/3", "2/3", 0.2055], ["Ta", "2d", "1/3", "2/3", 0.459], ["Ta", "2d", "1/3", "2/3", 0.6235], ["C", "2c", 0, 0, 0.4191], ["C", "2d", "1/3", "2/3", 0.3323], ["C", "2d", "1/3", "2/3", 0.7544], ["C", "2d", "1/3", "2/3", 0.9165]], "relaxed_in": "r²SCAN", "before_relaxation": {"source": "a calculated one from the Materials Project", "space_group": "P-3m1", "cell": {"a": 3.129, "c": 30.194}, "sites": [["Ta", "2c", 0, 0, 0.1234], ["Ta", "2c", 0, 0, 0.2882], ["Ta", "2d", "1/3", "2/3", 0.0416], ["Ta", "2d", "1/3", "2/3", 0.2053], ["Ta", "2d", "1/3", "2/3", 0.459], ["Ta", "2d", "1/3", "2/3", 0.6235], ["C", "2c", 0, 0, 0.4191], ["C", "2d", "1/3", "2/3", 0.3322], ["C", "2d", "1/3", "2/3", 0.7545], ["C", "2d", "1/3", "2/3", 0.9166]]}}, "notes_on_the_results": {"notes": ["Through their 3 C, Ta1 and Ta3 to Ta5 each share edges with 3 Ta, and corners with 9 Ta (Ta–C–Ta 90 to 179°). Through their 6 C, Ta2 and Ta6 each share edges with 12 Ta, and corners with 6 Ta (Ta–C–Ta 178 to 180°).", "Another structure of this formula, one from Alexandria in space group R-3m, lies 20 meV per atom below the crystal. That structure has a formation energy of −0.707 eV per atom and 12.7 Å³ per atom, and is listed with 5 atoms in its primitive cell. On its own mesh of k-points, that structure's gap is zero in r²SCAN.", "No lower state came from starting with parallel spins.", "Its electrons could fill whole bands, but these overlap the next by at least 1.33 eV."]}, "run_times": {"relaxation_and_ground_state": ["r²SCAN single point, 5 runs (20 atoms): from 7 s (144 k-points, light settings) to 19 s (144 k-points, spin-polarised, light settings) on 4 vCPUs, summing to 73 s.", "r²SCAN relaxation (20 atoms, 144 k-points, 6 steps): 31 s on 4 vCPUs (Intel Xeon Platinum 8488C).", "r²SCAN relaxation (20 atoms, 441 k-points, 4 steps): 12 s on 16 vCPUs (Intel Xeon).", "r²SCAN single point with band energies (20 atoms, 225 k-points, bands at 102 k-points): 20 s on 4 vCPUs (AMD EPYC 9R45).", "r²SCAN single point with density of states (20 atoms, 81 k-points, 648-point k-mesh for the density of states): 37 s on 4 vCPUs (Intel Xeon Platinum 8259CL).", "r²SCAN+SOC single point with density of states (20 atoms, 81 k-points, 648-point k-mesh for the density of states): 20 s on 16 vCPUs (AMD EPYC).", "Together these used 19 vCPU-minutes."]}}